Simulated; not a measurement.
{"formula": "MnSbTe", "space_group": "P3m1", "property": "Mössbauer parameters", "of": {"nucleus": "121Sb"}, "method": {"name": "r²SCAN+rVV10", "program": "dft", "known_error": "In our tests its isomer shifts missed 16 measured ones by 0.5 mm/s on average, and its quadrupole couplings missed 83 measured ones of various elements, three of them Sb's, by 10% in the median."}, "notes": ["The parameters are for atoms at rest. Velocities are for the γ ray of 37.13 keV. The coupling is eQVzz, for the ground level's tabulated quadrupole moment Q of −543 mb (Stone, IAEA, INDC(NDS)-0833, 2021).", "The hyperfine field rests on the calculated magnetic order, leaves out its orbital and dipolar parts, and isn't given as a value. At Sb in Pd₂MnSb it was 15% too large (Phys. Rev. C 13, OSTI 7362589).", "The isomer shift is against InSb, from the density at the nucleus by a straight line that is fitted to the measured shifts of 16 sites. In our tests that line put InSb itself at +0.47 mm/s, and not at zero. How well it ranks similar crystals hasn't been tested.", "Spin–orbit coupling is left out, which can move the gradients at and beside Sb and Te. In our tests it moved some heavy elements' by next to nothing, and Bi's in Bi₂Se₃ by over half.", "The gradients are those of the magnetic state, whose order, uneven filling of the orbitals or slight distortion can give a site a gradient or an asymmetry that the structure's symmetry forbids.", "The remaining notes are on the crystal's structure and ground state.", "r²SCAN+rVV10 can give a metal moments that are too large, or that the real one lacks, and can choose the wrong order.", "r²SCAN's large moments on Mn made several metals' volumes over 5% too large in our tests."], "values": {"sites": {"Sb": {"isomer_shift_mm_per_s": -1.96, "quadrupole_coupling_mm_per_s": -5.41, "Vzz_1e21_V_per_m2": 12.3, "asymmetry": 0, "Vzz_axis": "along c", "contact_hyperfine_field_T": null}}}, "structure": {"cell": {"a": 3.956, "c": 5.545}, "sites": [["Mn", "1a", 0, 0, 0], ["Sb", "1b", "1/3", "2/3", 0.2626], ["Te", "1c", "2/3", "1/3", 0.7428]], "relaxed_in": "r²SCAN+rVV10", "starting_structure": "a calculated one from the Alexandria database"}, "ground_state": {"method": "r²SCAN+rVV10", "program": "dft", "energy_above_hull_meV_per_atom": 198, "magnetic_order": "antiferromagnetic"}, "notes_on_the_results": {"notes": ["At Sb the calculation gives a contact hyperfine field of size 42.3 T.", "By Löwdin's projections, Sb's valence shell holds 1.84 s and 3.46 p electrons, of which the p orbital along the axis of Vzz holds 1.08 electrons, and the two across it 1.19 each on average. These counts move charge from anions to cations, so they compare only between sites with like neighbours, and to about 0.03 electron. In our tests an imbalance of under 0.2 electron followed the gradient poorly. In a few test crystals an s electron was worth about −19 mm/s of shift, and a p electron +1.", "The remaining notes are on the crystal's structure and ground state.", "Another structure of this formula, one built by analogy with a form of FeSbTe, in space group P2_1/c, lies 75 meV per atom below the crystal."]}, "run_times": {"this_property": ["r²SCAN+rVV10 single point with electric field gradients, 2 runs (6 atoms, spin-polarised): 32 s (1,536 k-points) and 59 s (3,087 k-points) on 16 vCPUs (Intel Xeon).", "r²SCAN+rVV10 single point (6 atoms, 845 k-points, spin-polarised): 23 s on 16 vCPUs (Intel Xeon).", "Together these used 30 vCPU-minutes."]}}